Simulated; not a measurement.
{"formula": "BaAg3In2", "space_group": "Cmcm", "property": "optical response and colour of a metal", "method": {"name": "r²SCAN", "program": "dft", "known_error": "In our tests on 21 metals, its reflectance near 633 nm missed the measured one by 4 percentage points in the median, but by 19 to 28 in copper, TiN and AuAl₂, and in an earlier test by 38 in VN."}, "notes": ["The spectrum is that of independent particles, without local fields or spin–orbit coupling. The free electrons' damping isn't calculated, but taken as 0.1 eV. The transitions between bands are smeared by 0.1 eV, and their lifetimes, which would smooth peaks and dips, are left out.", "A reflectance is a flat surface's at normal incidence, and the colour is that of its mirror reflection in daylight. They and ε are means over polarisations. The film is free-standing and has that mean ε, and the sunlight is AM1.5G. The sphere is far smaller than the wavelength, and a value for a range is a mean over photon energy.", "r²SCAN puts the filled d bands of Ag too high, so any transitions from them begin too low, in a true metal by some tenths of an eV.", "The lowest plasmon is taken as the first energy at which ε₁ rises through zero with an ε₂ under 2, or under 5 if that zero is sharp. The strongest peak of energy loss can lie far higher. Over 8 eV ε₁ often grazes zero, so the plasmon can be many eV wide, and another zero could have counted. Its energy hasn't been tested against measurement."], "values": {"unscreened_plasma_energy_of_free_electrons_eV": 3.51, "least_unscreened_plasma_energy_over_polarisations_eV": 2.9, "polarisation_of_plasmon_and_onset": "along c", "lowest_plasmon_eV": 8.99, "interband_onset_eV": null, "reflectance_percent": {"450 nm": 57, "550 nm": 56, "633 nm": 59, "650 nm": 61}, "permittivity_at_633_nm": {"ε1": -6.3, "ε2": 14}, "interband_ε2": {"0.5 eV": 75, "0.75 eV": 51, "1 eV": 39, "1.25 eV": 33, "1.5 eV": 21, "2 eV": 14, "3 eV": 9.2, "5 eV": 4.2}, "plasmonic_quality_−ε1/ε2_at_633_nm": 0.45, "colour_CIELAB": {"L*": 80, "a*": 1, "b*": 0, "C*": 1}, "sunlight_absorbed_by_an_opaque_piece_percent": 37, "daylight_through_a_10_nm_film_percent": 30, "width_of_hyperbolic_range_eV": 0.0, "absorption_of_a_small_sphere_in_water_um2_per_um3": {"400 to 700 nm": 20, "700 to 1350 nm": 4.7}, "mean_interband_ε2_from_800_to_2500_nm": 42}, "structure": {"cell": {"a": 11.08, "b": 9.271, "c": 5.975}, "sites": [["Ba", "4c", 0, 0.1889, 0.25], ["Ag", "4c", 0, 0.5672, 0.25], ["Ag", "8g", 0.1867, 0.7725, 0.25], ["In", "8e", 0.285, 0, 0]], "relaxed_in": "r²SCAN", "starting_structure": "a calculated one from the Alexandria database"}, "ground_state": {"method": "r²SCAN", "program": "dft", "energy_above_hull_meV_per_atom": 49, "magnetic_order": "none"}, "notes_on_the_results": {"notes": ["The free electrons' plasma energy is 3.51 eV (2.9 along a, 3.3 along b and 4.2 along c). The plasmon is given for light polarised along c, where the crystal conducts best. With the transitions between bands, the lowest plasmon lies at 8.99 eV, where that polarisation's ε₁ rises through zero and ε₂, with the free electrons' part, is 1.2.", "For light polarised along c, the ε₂ of the transitions between bands is already over 1 at 0.3 eV, the lowest energy that is looked at, so no onset is given. A clear window, in which it stays under 1 just above the plasmon, is looked for only where the plasmon lies under 5 eV.", "At 633 nm, by axis, ε is −3.5 + 17i along a, −4.8 + 11i along b and −11 + 15i along c. Depending on the polarisation, it reflects 56% along a, 55% along b and 66% along c, a contrast of 12 points by the unrounded values.", "The absorption of a small sphere of it in water has no strong, clear peak between 0.5 and 5 eV, but rises to 115 μm² per μm³ by 5 eV. The sphere's plasmon needs ε₁ near −3.5 and a small ε₂.", "From 1.00 eV to 1.69 eV, ε₁ is negative for one polarisation and positive for another. But to count as hyperbolic it has to be larger in size than ε₂ in both, and no such range is 0.05 eV wide. Within that stretch it comes nearest at 1.28 eV, where ε is 4.6 + 23i along a, −24 + 33i along b and −29 + 39i along c."]}, "run_times": {"this_property": ["r²SCAN single point with independent-particle optics (12 atoms, 192 k-points, 96-point k-mesh for the optics, 190 bands, k·p interpolation between the k-points): 2.3 min on 4 vCPUs (AMD EPYC)."]}}